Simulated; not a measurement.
{"formula": "LaMnNi4", "space_group": "P-6m2", "property": "magnetic ground state among collinear orders", "method": {"name": "r²SCAN", "program": "dft", "known_error": "On metals of V to Ni other than oxides and halides in our tests, it told rightly whether a magnet has a net moment or is an antiferromagnet in 82 of 96, made strong magnets' net moments 14% too large on average, and gave moments to 13 of 22 that have no magnetic order. Its competing phases and elements may have used any of our builds. Put on one zero, their energies agreed within 0.13 meV per atom in nine of ten, but about one magnetic run in fifty ended in another state."}, "notes": ["The moments are spins alone, and a site's is that within a sphere whose radius is about 0.4 of its atom's shortest bond.", "A label such as Ni1 counts that element's sites, in the structure's order.", "Moments that are too large can reverse the polarisation's sign, as they do in iron.", "In our tests r²SCAN made most magnetic metals' net moments too large, a few by over half. A weak moment can be several times too large, and even a large one may not be real."], "caution": "Some of these results are doubtful; see the notes after them.", "values": {"magnetic_order": "ferromagnetic", "kind_of_order_is_decided_in_this_method": true, "net_moment_μB_per_formula_unit": 4.98, "magnetisation_T": 0.66, "site_moments_μB": {"La": -0.09, "Mn": 3.57, "Ni1": 0.42, "Ni2": 0.47}, "spin_polarisation_at_fermi_level_percent": -56, "list_of_orders": [{"order": "parallel spins", "energy_meV_per_magnetic_atom": 0}, {"order": "spins opposed in none of the Mn–Mn pairs at 3.95 Å and 1/3 at 5.08 Å", "energy_meV_per_magnetic_atom": 42}, {"order": "spins opposed in none of the Mn–Mn pairs at 3.95 Å and 2/3 at 5.08 Å", "energy_meV_per_magnetic_atom": 80}, {"order": "spins opposed in all of the Mn–Mn pairs at 3.95 Å and none at 5.08 Å", "energy_meV_per_magnetic_atom": 137}]}, "measured": ["Measured on LaNi4Mn (alloy, P6/mmm): ordered moment 3.25 μB (for Mn, 30 K, neutron powder diffraction)."], "structure": {"cell": {"a": 5.08, "c": 3.952}, "sites": [["La", "1a", 0, 0, 0], ["Mn", "1c", "1/3", "2/3", 0], ["Ni", "1e", "2/3", "1/3", 0], ["Ni", "3k", 0.5043, 0.4957, 0.5]], "relaxed_in": "r²SCAN", "starting_structure": "a calculated one from the Materials Project"}, "ground_state": {"method": "r²SCAN", "program": "dft", "energy_above_hull_meV_per_atom": 47}, "notes_on_the_results": {"notes": ["By their coarse meshes of k-points, the list's energies can be several meV off.", "The polarisation is averaged over about 0.1 eV, and is negative since it favours the minority spin.", "Another structure of this formula, one built by analogy with a form of LaNi₄Rh, in space group Cmmm, lies 28 meV per atom below the crystal.", "This is the lowest state found from six collinear starts. The list's distances and energies, per Mn, are from rougher runs with fewer k-points, on the structure relaxed from parallel spins. With the two compared states relaxed and with the full k-points, the best other state of short period (spins opposed in none of the pairs at 3.95 Å and 2/3 at 5.08 Å) lies 81 meV per Mn higher. An order that turns over less often, as with two layers up and two down, or unevenly, as with one spin in four, lies closer to parallel spins, at +42 meV per Mn in the rougher runs, but isn't counted as the best other state. The list leaves out further states, from +140 up."]}}